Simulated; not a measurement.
{"formula": "PrInO3", "space_group": "Pnma", "property": "lattice thermal conductivity", "of": {"temperature_K": 300}, "method": {"name": "the phonons' Boltzmann equation with three-phonon, four-phonon and isotope scattering, and wave-like tunnelling between branches, on forces from r²SCAN", "program": "Our DFT code, phono3py 4.13 and FourPhonon 1.3, with our own scripts for the force constants", "known_error": "In our test of r²SCAN near 300 K on 44 crystals that are bonded in three dimensions, it lay typically 13% above single crystals' measured values and 50% above polycrystals', and one in ten was off by a factor of 2."}, "notes": ["The crystal is taken as perfectly ordered, and any mixing of its elements on one kind of site, as in a solid solution, would usually lower the conductivity, and greatly if their masses differ widely.", "The conductivity is a mean over directions, for the perfect lattice as it is at 0 K, whether or not that survives to this temperature.", "The force constants were fitted to the forces in 70 randomly displaced supercells, with Born charges found by perturbation theory in our DFT code with r²SCAN.", "The strongest bonds set the cubic forces' share, which says little of a loosely held atom.", "The carriers' medians are weighted by the heat that each mode carries, and that of the free path needn't be the product of the other two. These medians follow whichever modes still carry the heat, so more scattering can raise them.", "Branches are counted from the lowest at each wavevector.", "The phonons' mesh has 315 wavevectors, and a listed mode's share of the heat is that of all its equivalent wavevectors together. The modes nearest Γ also stand for the longer waves that the mesh misses, so their shares, and those of the lowest frequencies, depend on the mesh.", "Tunnelling between branches is in the conductivity, and is left out of the shares of the heat and of the medians.", "The 4f levels of Pr, which scatter phonons and hold heat in a real crystal, are left out.", "An element's sites are numbered in the order in which the structure lists them.", "Wavevectors q are in the reciprocal axes of the conventional cell.", "Our tests of these vibrations against measurement had no crystal with a partly filled 4f shell in the core.", "The remaining notes are on the crystal's structure and ground state.", "Pr is calculated as trivalent, with its 4f electrons held in the core, so their moment and levels are left out. Its PAW file is pslibrary's, regenerated with an added f projector that was set by agreement with VASP.", "Pr's filled 4f level can really lie above the anions' bands, and narrow the gap greatly.", "The gap in r²SCAN is usually too narrow, unless a real 4f level lies inside it."], "caution": "The crystal's structure or ground state is in some doubt; see the notes after the results.", "structure": {"cell": {"a": 5.958, "b": 8.205, "c": 5.676}, "sites": [["Pr", "4c", 0.0606, 0.25, 0.4812], ["In", "4a", 0, 0, 0], ["O", "4c", 0.4526, 0.25, 0.6182], ["O", "8d", 0.1971, 0.5618, 0.6945]], "relaxed_in": "r²SCAN", "starting_structure": "a calculated one from the Materials Project"}, "values": {"conductivity_W_per_m_K": 3.9, "conductivity_by_axis_W_per_m_K": {"a": 4.0, "b": 3.6, "c": 4.0}, "isotopically_pure_conductivity_W_per_m_K": 3.9, "conductivity_in_100_nm_grains_W_per_m_K": 2.7, "conductivity_by_axis_within_one_100_nm_grain_W_per_m_K": {"a": 2.7, "b": 2.6, "c": 2.8}, "frequency_below_which_heat_is_carried_in_100_nm_grains_cm-1": {"50%": 67, "90%": 319}, "percent_of_heat_by_the_lowest_three_branches_in_100_nm_grains": 55, "lattice_thermal_diffusivity_mm2_per_s": 1.6, "isochoric_heat_capacity_MJ_per_m3_K": 2.47, "heat_carriers": {"median_free_path_nm": 36, "median_speed_km_per_s": 2.7, "median_lifetime_ps": 13, "percent_of_heat_capacity_that_carries_half_the_heat": 0.46}, "frequency_below_which_heat_is_carried_cm-1": {"50%": 53, "90%": 219}, "percent_of_heat_by_frequency_cm-1": {"0 to 50": 49, "50 to 100": 26, "100 to 150": 7, "150 to 200": 7, "200 to 250": 3, "250 to 300": 1, "300 to 350": 1, "350 to 400": 2, "over 400": 4}, "percent_of_heat_by_branch": {"1": 21, "2": 20, "3": 29, "4": 3, "5": 1, "6": 1, "7 to 60": 26}, "modes_that_carry_the_most_heat": [{"branch": 3, "at": "q = (1/7, 0, 0)", "equivalent_wavevectors": 2, "frequency_cm-1": 48, "speed_km_per_s": 5.7, "lifetime_ps": 39, "percent_of_heat": 7.0}, {"branch": 3, "at": "q = (0, 0, 1/9)", "equivalent_wavevectors": 2, "frequency_cm-1": 38, "speed_km_per_s": 5.7, "lifetime_ps": 46, "percent_of_heat": 6.2}, {"branch": 3, "at": "q = (1/7, 1/5, 0)", "equivalent_wavevectors": 4, "frequency_cm-1": 67, "speed_km_per_s": 5.4, "lifetime_ps": 14, "percent_of_heat": 3.8}, {"branch": 3, "at": "q = (0, 1/5, 1/9)", "equivalent_wavevectors": 4, "frequency_cm-1": 57, "speed_km_per_s": 5.0, "lifetime_ps": 15, "percent_of_heat": 3.4}, {"branch": 3, "at": "q = (0, 1/5, 0)", "equivalent_wavevectors": 2, "frequency_cm-1": 43, "speed_km_per_s": 5.0, "lifetime_ps": 22, "percent_of_heat": 3.1}, {"branch": 1, "at": "q = (0, 0, 1/9)", "equivalent_wavevectors": 2, "frequency_cm-1": 19, "speed_km_per_s": 2.8, "lifetime_ps": 85, "percent_of_heat": 2.8}, {"branch": 1, "at": "q = (0, 1/5, 0)", "equivalent_wavevectors": 2, "frequency_cm-1": 24, "speed_km_per_s": 2.9, "lifetime_ps": 59, "percent_of_heat": 2.7}, {"branch": 3, "at": "q = (1/7, 0, 1/9)", "equivalent_wavevectors": 4, "frequency_cm-1": 60, "speed_km_per_s": 5.5, "lifetime_ps": 10.0, "percent_of_heat": 2.7}], "heat_capacity_weighted_anharmonic_linewidth_percent_of_frequency": 3.4, "cubic_forces_at_classical_thermal_displacements_percent_of_harmonic": 16, "four_phonon_percent_of_heat_carrying_phonons_scattering": 14, "tunnelling_percent_of_conductivity": 12}, "ground_state": {"method": "r²SCAN", "program": "our DFT code", "energy_above_hull_meV_per_atom": 0, "magnetic_order_without_4f_moments": "none"}, "notes_on_the_results": {"notes": ["The conductivity would be 16% higher without four-phonon scattering, and unchanged in the relaxation-time approximation.", "Our own correction for the longest sound waves, which phono3py's mesh samples poorly, gives 16% of the conductivity.", "The grains' walls are taken to scatter every phonon. The conductivity in grains includes 0.48 W/(m K) of tunnelling, which was calculated again with the walls' scattering added to the modes' widths. The values by axis within one grain include tunnelling.", "Tunnelling isn't calculated again for the mean values without four-phonon scattering and with one isotope of each element, but is held at 0.48 W/(m K).", "By the fitted force constants, the lowest optical mode at Γ is 71 cm⁻¹, with 53% of its kinetic energy on Pr, 24% on O (23% on O2) and 23% on In; and the lowest mode of the waves that double the cell, at q = (0, 1/2, 0), is 57 cm⁻¹, moving the atoms mostly along c, with 49% of its kinetic energy on Pr, 36% on In and 16% on O (12% on O2). A mode can be low because its atoms are heavy, so these shares needn't show which atom is held most loosely.", "A separate calculation of its harmonic spectrum, by frozen waves, found no imaginary mode at its own wavevectors.", "The remaining notes are on the crystal's structure and ground state.", "Learned potentials relaxed some other structures of this formula and put them higher, and DFT didn't calculate them, so one may still be lower."]}, "run_times": {"this_property": ["Drawing of randomly displaced supercells: 2 s on 4 vCPUs (AMD EPYC).", "Our DFT code, r²SCAN single point, 72 runs: from 8 s (100 atoms, 2 k-points) to 35 s (100 atoms, 2×2×2 k-mesh) on 16 vCPUs, summing to 19 min.", "Our DFT code, r²SCAN single point, 2 runs (60 atoms, 4 k-points): 18 to 21 s each on 4 vCPUs (AMD EPYC).", "Our DFT code, r²SCAN DFPT permittivity and Born charges with their ground state (20 atoms, 36 k-points, 144-point k-mesh for the field's response in a reduced basis): 7.0 min on 4 vCPUs (Intel Xeon 6975P-C).", "phono3py and FourPhonon, phonon Boltzmann transport with three-phonon scattering and randomly sampled four-phonon processes, after a fit of force constants to given forces (20 atoms, 315 three-phonon q-points): 4.5 min on 16 vCPUs (Intel Xeon).", "Together these used 6.6 vCPU-hours."]}}